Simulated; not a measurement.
{"formula": "Ba3Sc4O9", "space_group": "R-3m", "property": "dielectric response", "method": {"name": "r²SCAN perturbation theory, at 0 K", "program": "dft", "known_error": "In our tests against measurements, in r²SCAN, electronic permittivities under 5, in transition metals' compounds, were typically 10% off (4 crystals)."}, "notes": ["The indices and the reflectance, at normal incidence, hold well below the gap and above the vibrations, and the polarisability is by Clausius and Mossotti's relation. A single permittivity is a mean over directions, and the single index and the reflectance follow from the mean electronic permittivity. The principal indices are listed lowest first, and the birefringence is their spread.", "Tensors have x along a and y in the plane of a and b, and a Born tensor is that of the atom at its site's listed position, with a row for each direction of the field. An element's sites are numbered in the structure's order.", "The listed frequencies are harmonic, at Γ and transverse, with each degenerate set given once, and a negative one is imaginary. Stability away from Γ wasn't calculated.", "The remaining notes are on the crystal's structure and ground state.", "The gap in r²SCAN is typically 20 to 30% too narrow, by our tests."], "caution": "Some of these results are doubtful; see the notes after them.", "values": {"static_permittivity": null, "electronic_permittivity": 4.33, "ionic_permittivity": null, "refractive_index": 2.08, "principal_refractive_indices": [2.061, 2.061, 2.121], "birefringence": 0.06, "reflectance_below_the_gap": 0.123, "electronic_polarisability_Å3_per_formula_unit": 28.9, "static_permittivity_tensor": null, "electronic_permittivity_tensor": [[4.25, 0, 0], [0, 4.25, 0], [0, 0, 4.5]], "born_charges_e": [{"site": "Ba1", "mean": 2.78, "tensor": [[2.88, 0, 0], [0, 2.88, 0], [0, 0, 2.59]]}, {"site": "Ba2", "mean": 2.72, "tensor": [[2.84, 0, 0], [0, 2.84, 0], [0, 0, 2.5]]}, {"site": "Sc1", "mean": 3.49, "tensor": [[3.3, 0, 0], [0, 3.3, 0], [0, 0, 3.87]]}, {"site": "Sc2", "mean": 4.12, "tensor": [[3.89, 0, 0], [0, 3.89, 0], [0, 0, 4.58]]}, {"site": "O1", "mean": -2.73, "tensor": [[-2.03, 0, 0], [0, -3.34, -0.49], [0, -0.62, -2.81]]}, {"site": "O2", "mean": -2.54, "tensor": [[-2.8, 0.55, -0.51], [0.55, -2.16, 0.29], [-0.4, 0.23, -2.67]]}], "infrared_active_frequencies_cm-1": [62, 97, 114, 153, 158, 220, 290, 294, 325, 349, 367, 458, 491, 497, 600, 728], "permittivity_that_each_adds": null, "other_optical_frequencies_cm-1": [-58, 88, 96, 137, 163, 166, 238, 303, 360, 360, 381, 464, 507, 658], "highest_polar_longitudinal_frequency_cm-1": 728}, "structure": {"cell": {"a": 5.789, "c": 23.818}, "sites": [["Ba", "3a", 0, 0, 0], ["Ba", "6c", 0, 0, 0.4211], ["Sc", "6c", 0, 0, 0.1578], ["Sc", "6c", 0, 0, 0.2821], ["O", "9e", 0.5, 0, 0], ["O", "18h", 0.1614, 0.8386, 0.7769]], "relaxed_in": "r²SCAN", "starting_structure": "a calculated one, made by putting other elements into a structure from the Materials Project or the Crystallography Open Database and relaxing it with the learned potential PET-OMat"}, "ground_state": {"method": "r²SCAN", "program": "dft", "energy_above_hull_meV_per_atom": 0, "magnetic_order": "none"}, "notes_on_the_results": {"notes": ["The static permittivity is too unsure to count as a result. A vibration at Γ is imaginary, at 58i cm⁻¹, so in r²SCAN the crystal would distort, unless zero-point motion or heat holds it. The ions' response holds only at a minimum. Moving the atoms along the vibration at 58i cm⁻¹ would lower the space group to R-3. As calculated, the static permittivity would be 23.7 in the plane of a and b and 30.9 along c, with a mean of 26.1.", "The lowest optical vibration's kinetic energy is 100% O, and the highest one's 93% O.", "By site, the lowest vibration's kinetic energy is 100% O2.", "The structure's symmetry forbids piezoelectricity."]}, "run_times": {"this_property": ["r²SCAN DFPT Γ-point phonons, permittivity and Born charges with their ground state (16 atoms, 49 k-points, 64-point k-mesh for the field's response in a reduced basis): 3.6 min on 16 vCPUs (AMD EPYC)."]}}